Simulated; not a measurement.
{"formula": "SrLa2Pt", "space_group": "R3m", "property": "magnetic ground state among collinear orders", "method": {"name": "r²SCAN", "program": "dft", "known_error": "On metals with no moment on V to Ni or in an f shell in our tests, it told rightly whether a magnet has a net moment or is an antiferromagnet in 4 of 7, gave moments to 7 of 18 that have no magnetic order, and made weak magnets' moments several times too large. Its competing phases and elements may have used any of our builds. Put on one zero, their energies agreed within 0.13 meV per atom in nine of ten, but about one magnetic run in fifty ended in another state."}, "notes": ["The moments are spins alone, and a site's is that within a sphere whose radius is about 0.4 of its atom's shortest bond.", "A label such as La2 counts that element's sites, in the structure's order.", "The values with spin–orbit coupling rest on a further run, with no atom moved and the spins started along c. All the others leave it out.", "r²SCAN can give a metal moments that are too large, or that the real one lacks, and can choose the wrong order."], "caution": "Some of these results are doubtful; see the notes after them.", "structure": {"cell": {"a": 4.308, "c": 30.326}, "sites": [["Sr", "3a", 0, 0, 0], ["La", "3a", 0, 0, 0.2197], ["La", "3a", 0, 0, 0.4502], ["Pt", "3a", 0, 0, 0.8354]], "relaxed_in": "r²SCAN", "starting_structure": "a calculated one from the Alexandria database"}, "values": {"magnetic_order": "ferromagnetic", "kind_of_order_is_decided_in_this_method": false, "net_moment_μB_per_formula_unit": 0.32, "magnetisation_T": 0.023, "site_moments_μB": {"La2": 0.03}, "spin_polarisation_at_fermi_level_percent": -9, "with_spin_orbit": {"net_spin_moment_μB_per_formula_unit": 0.35}, "without_it_on_the_same_k_points": {"net_spin_moment_μB_per_formula_unit": 0.33}, "list_of_orders": [{"order": "parallel spins", "energy_meV_per_magnetic_atom": 0}, {"order": "no moments", "energy_meV_per_magnetic_atom": 71}]}, "ground_state": {"method": "r²SCAN", "program": "dft", "energy_above_hull_meV_per_atom": null}, "notes_on_the_results": {"notes": ["A rougher run with slight opposed spins ended close enough in energy to parallel spins that those may not be the lowest, so the kind of order isn't decided.", "By their coarse meshes of k-points, the list's energies can be several meV off.", "The polarisation is averaged over about 0.1 eV, and is negative since it favours the minority spin.", "This is the lowest state found from seven collinear starts. The list's distances and energies, per magnetic atom, are from rougher runs with fewer k-points, on the structure relaxed from parallel spins. With the two compared states relaxed and with the full k-points, the best other state lies 61 meV per magnetic atom higher. Most of the moment lies outside the spheres of the atoms that count as magnetic, so these energies aren't couplings between those atoms' spins. One rougher run, whose opposed spins are slight within the atomic spheres, ended 10.9 meV per magnetic atom above parallel spins, and isn't counted among the other states. So parallel spins may lead by less or not at all. The atoms that count as magnetic here are half of the La."]}}